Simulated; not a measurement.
{"formula": "La8In2Ga", "space_group": "Immm", "property": "magnetic ground state among collinear orders", "method": {"name": "r²SCAN", "program": "dft", "known_error": "On metals with no moment on V to Ni or in an f shell in our tests, it told rightly whether a magnet has a net moment or is an antiferromagnet in 4 of 7, gave moments to 7 of 18 that have no magnetic order, and made weak magnets' moments several times too large. Its competing phases and elements may have used any of our builds. Put on one zero, their energies agreed within 0.13 meV per atom in nine of ten, but about one magnetic run in fifty ended in another state."}, "notes": ["The moments are spins alone, and a site's is that within a sphere whose radius is about 0.4 of its atom's shortest bond.", "A label such as La1 counts that element's sites, in the structure's order."], "caution": "Some of these results are doubtful; see the notes after them.", "structure": {"cell": {"a": 5.53, "b": 7.444, "c": 17.477}, "sites": [["La", "4g", 0, 0.2519, 0], ["La", "4i", 0, 0, 0.2012], ["La", "8l", 0, 0.2343, 0.3623], ["In", "4j", 0.5, 0, 0.3147], ["Ga", "2b", 0, 0.5, 0.5]], "relaxed_in": "r²SCAN", "starting_structure": "a calculated one from the Alexandria database"}, "values": {"magnetic_order": "antiferromagnetic", "kind_of_order_is_decided_in_this_method": false, "net_moment_μB_per_formula_unit": 0.0, "site_moments_μB": {"La1": [0.18, -0.18], "La3": [0.08, -0.08]}, "list_of_orders": [{"order": "parallel spins", "energy_meV_per_magnetic_atom": 0}, {"order": "the ground state's order (spins opposed in all of the La1–La1 pairs at 3.75 Å and none at 5.53 Å)", "energy_meV_per_magnetic_atom": 0.5}, {"order": "spins opposed in all of the La1–La1 pairs at 3.75 Å and all at 5.53 Å", "energy_meV_per_magnetic_atom": 2.6}, {"order": "spins opposed in none of the La1–La1 pairs at 3.75 Å and all at 5.53 Å", "energy_meV_per_magnetic_atom": 3.9}]}, "ground_state": {"method": "r²SCAN", "program": "dft", "energy_above_hull_meV_per_atom": 59}, "notes_on_the_results": {"notes": ["By their coarse meshes of k-points, the list's energies can be several meV off.", "The magnetic order is undecided, since the lowest states are too close to rank with confidence. One of them has a net moment of 1.6 μB per formula unit, and the values are for another. Spins are parallel out to 3.69 Å, and opposed in all of the La1–La1 pairs at 3.75 Å. The spins form (011) layers 3.5 Å apart, two up and two down. DFT often gives a metal weak moments that the real one lacks, so this one's may not be real.", "This is the lowest state found from 11 collinear starts. The list's distances and energies, per magnetic atom, are from rougher runs with fewer k-points, on the structure relaxed from parallel spins. With the full k-points, and relaxed only where that promised a gain, this state lies 1.3 meV per magnetic atom below parallel spins. Relaxing this order promised next to no gain, so its structure is the one to which the parallel start relaxed. The list leaves out the state without moments, which lies at +4.3. The atoms that count as magnetic here are 1/4 of the La."]}}